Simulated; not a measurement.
{"formula": "NbCoPt2", "space_group": "Pmmn", "property": "magnetic ground state among collinear orders", "method": {"name": "r²SCAN", "program": "dft", "known_error": "On metals of V to Ni other than oxides and halides in our tests, it told rightly whether a magnet has a net moment or is an antiferromagnet in 82 of 96, made strong magnets' net moments 14% too large on average, and gave moments to 13 of 22 that have no magnetic order. Its competing phases and elements may have used any of our builds. Put on one zero, their energies agreed within 0.13 meV per atom in nine of ten, but about one magnetic run in fifty ended in another state."}, "notes": ["The moments are spins alone, and a site's is that within a sphere whose radius is about 0.4 of its atom's shortest bond.", "The values with spin–orbit coupling rest on a further run, with no atom moved and the spins started along c. All the others leave it out.", "Plain r²SCAN's moments in the antiferromagnetic metals that we tested were about right where the measured ones are large, but 1 to 2 μB too high where those are about 2 μB or less. Plain r²SCAN also gives moments, small or large, to many metals that have no magnetic order."], "caution": "Some of these results are doubtful; see the notes after them.", "structure": {"origin_choice": 2, "cell": {"a": 4.455, "b": 5.462, "c": 4.838}, "sites": [["Nb", "2a", 0.25, 0.25, 0.1543], ["Co", "2b", 0.25, 0.75, 0.1766], ["Pt", "4e", 0.25, 0.0018, 0.6749]], "relaxed_in": "r²SCAN", "starting_structure": "a calculated one from the Alexandria database"}, "values": {"magnetic_order": "antiferromagnetic", "kind_of_order_is_decided_in_this_method": true, "net_moment_μB_per_formula_unit": 0.0, "site_moments_μB": {"Co": [1.79, -1.79], "Pt": [0.1, -0.1]}, "with_spin_orbit": {"sizes_of_spin_moments_μB": {"Co": 1.79}}, "without_it_on_the_same_k_points": {"sizes_of_spin_moments_μB": {"Co": 1.79}}, "list_of_orders": [{"order": "the ground state's order (spins opposed in all of the Co–Co pairs at 3.91 Å and none at 4.72 Å)", "energy_meV_per_magnetic_atom": -9.3}, {"order": "parallel spins", "energy_meV_per_magnetic_atom": 0}, {"order": "spins opposed in half of the Co–Co pairs at 3.91 Å, half at 4.72 Å and none at 4.83 Å", "energy_meV_per_magnetic_atom": 0.9}, {"order": "spins opposed in half of the Co–Co pairs at 3.91 Å, half at 4.72 Å and all at 4.83 Å", "energy_meV_per_magnetic_atom": 25}]}, "ground_state": {"method": "r²SCAN", "program": "dft", "energy_above_hull_meV_per_atom": 0}, "notes_on_the_results": {"notes": ["By their coarse meshes of k-points, the list's energies can be several meV off.", "Spins are opposed in all of the Co–Co pairs at 3.92 Å and in none at 4.45 Å. The spins form (001) layers 1.7 to 3.1 Å apart, two up and two down.", "This is the lowest state found from 11 collinear starts. The list's distances and energies, per Co, are from rougher runs with fewer k-points, on the structure relaxed from parallel spins. With the two compared states relaxed and with the full k-points, this state lies 9.5 meV per Co below parallel spins. The list leaves out further states, from +29 up."]}}